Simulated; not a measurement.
{"formula": "AuZn6Ga2", "space_group": "Immm", "property": "electric field gradients and quadrupole couplings", "method": {"name": "r²SCAN", "program": "dft", "known_error": "These runs use's own PAW data, which differ from the ground state's."}, "notes": ["The gradients are for atoms at rest. Vzz is the tensor's principal value of largest size. A coupling is the size of eQVzz/h, for the isotope's tabulated quadrupole moment Q (Stone, IAEA, INDC(NDS)-0833, 2021). A site's number counts its element's sites in the structure's order.", "Spin–orbit coupling is left out, which can move the gradients at and beside Au. In our tests it moved some heavy elements' by next to nothing, and Bi's in Bi₂Se₃ by over half."], "caution": "Some of these results are doubtful; see the notes after them.", "structure": {"cell": {"a": 4.148, "b": 6.058, "c": 12.532}, "sites": [["Au", "2a", 0, 0, 0], ["Zn", "4h", 0, 0.2422, 0.5], ["Zn", "8l", 0, 0.252, 0.1677], ["Ga", "4i", 0, 0, 0.3313]], "relaxed_in": "r²SCAN", "starting_structure": "a calculated one from the Alexandria database"}, "values": {"sites": {"Au": {"Vzz_1e21_V_per_m2": -5.56, "asymmetry": 0.71, "Vzz_axis": "along b", "isotope": "197Au", "quadrupole_coupling_size_MHz": 73.5, "highest_NQR_line_MHz": 39.7}, "Zn1": {"Vzz_1e21_V_per_m2": 0.84, "asymmetry": 0.75, "isotope": "67Zn", "quadrupole_coupling_size_MHz": 2.46, "highest_NQR_line_MHz": 0.679}, "Zn2": {"Vzz_1e21_V_per_m2": -0.97, "asymmetry": 0.34, "isotope": "67Zn", "quadrupole_coupling_size_MHz": 2.88, "highest_NQR_line_MHz": 0.844}, "Ga": {"Vzz_1e21_V_per_m2": 0.26, "asymmetry": 0.95, "isotope": "69Ga", "quadrupole_coupling_size_MHz": 1.09, "highest_NQR_line_MHz": 0.623}}}, "ground_state": {"method": "r²SCAN", "program": "dft", "energy_above_hull_meV_per_atom": 56, "magnetic_order": "none"}, "notes_on_the_results": {"notes": ["At Au, a coarser mesh of k-points changes the gradient by 6%.", "By Löwdin's projections in the DFT code, Au's d orbitals hold 9.77 electrons, and dxy + dx²−y² − (dxz + dyz)/2 − dz² is +0.01, with z along the axis of Vzz. These counts move charge from anions to cations, so they compare only between sites with like neighbours, and to about 0.03 electron. A positive imbalance makes Vzz more positive, but uneven p orbitals, which aren't counted, often outweigh it.", "The gradient at Au is less sure than the known error says. Those of linear gold(I) were 11 to 38% too small, and those of square-planar gold(III) up to 1.9 mm/s off, most of all where the measured one is near zero.", "At Zn1, Zn2 and Ga, a coarser mesh of k-points may change the gradient by up to a quarter, or by 0.04 × 10²¹ V/m² where it is small.", "Where the asymmetry is near 1, Vzz's sign and axis say little.", "The remaining notes are on the crystal's structure and ground state.", "The crystal's relaxation began in space group C2/m with 9 atoms in the primitive cell, and ended within 0.03 Å of the higher symmetry of space group Immm."]}, "run_times": {"this_property": ["r²SCAN single point with electric field gradients (9 atoms, 2,560 k-points): 21 s on 16 vCPUs (Intel Xeon).", "r²SCAN single point with electric field gradients on a coarser k-mesh as a check (9 atoms, 1,125 k-points): 58 s on 4 vCPUs (Intel Xeon).", "r²SCAN single point (9 atoms, 512 k-points): 18 s on 16 vCPUs (AMD EPYC).", "Together these used 14 vCPU-minutes."]}}